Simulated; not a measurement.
{"molecule": "GeMe2(tBu)", "what": "The cross section and rate for the ionisation of (tert-butyl)dimethylgermanium by electrons, with its polarisability, in the gas", "formula": "C6H15Ge", "ligands": {"Me": "methyl", "tBu": "tert-butyl"}, "about": "Each species is calculated as one molecule in vacuum, in its lowest form found. Molecules are chosen to fill series, and some have never been made.", "series": ["The ions of MMe2(tBu), in the gas", "The ions of GeMe2X, in the gas"], "method": {"structure": "The lowest form found of the neutral, a doublet, from starts that the learned potential OrbMol-v2 proposed. It was relaxed in ωB97X-D3(BJ), in PySCF.", "cross_section": "The binary-encounter-Bethe (BEB) model of Kim and Rudd (Phys. Rev. A 50, 3954), a formula with no fitted constant, on the binding and kinetic energies of Hartree–Fock orbitals from PySCF 2.15.1. Those are in def2-TZVP. The level with the largest share (96%) of the orbital that ωB97X-D3(BJ)'s ion lacks is moved to ωB97M-V's vertical ionisation energy, as is any that lies above that, and the others keep Hartree–Fock's energies, which are often too deep. The rates depend strongly on those levels, so they're rougher than the peak. It's the total over all the ions that a collision gives, but leaves out excitation followed by autoionisation. Orbitals of like energies are listed together. Atoms beyond Ne have that basis uncontracted, and SBKJC core potentials, after Huo and Kim (Chem. Phys. Lett. 319, 576). Ionisation from those cores is left out.", "on_G₀W₀'s_levels": "The same sum, on ωB97X-D3(BJ)'s orbitals in that basis, with their binding energies from PySCF's G₀W₀ (density-fitted, by analytic continuation), and with no level moved. Each estimates a band of the photoelectron spectrum, without spin–orbit coupling, though beyond about 20 eV a real band often breaks up into satellites. Levels that DFT puts deeper than 40 eV only keep DFT's energies, and are marked so. A level's make-up is Löwdin's, in the free atoms' orbitals. Each spin has levels of its own, which only roughly stand for the ion's multiplets.", "dipole_and_polarisability": "ωB97M-V without its VV10 term, in PySCF, with all electrons in x2c-TZVPPall and diffuse functions. The polarisability is the electronic part alone, from the dipole in small static fields."}, "checks_against_measurements": ["On 13 measured peak cross sections of main-group molecules (etchants, CO2 and halides of Si, Ga, Ge and Sn), BEB on Hartree–Fock's levels is off by a mean of 1.54 Å² (20.6%), and it misses the limits that were set beforehand (20% in values, 50% in their differences, and 85% of those with the right sign). Its mean signed error is -9.8%, and its largest is 3.71 Å². Its differences between related molecules are 38% off, and 10 of the 11 that are clearly not zero have the right sign. On those 13, BEB on G₀W₀'s levels is off by 22.7%, and misses the limits too. On 7 more (alcohols, oxides of nitrogen and C2H2), which are too few to judge, the two are off by 12.5% and 20.6%, or 16.1% and 19.5% with a rough value for SiMe4.", "The rates, and the cross sections away from the peak, aren't checked.", "On 240 measured photoelectron bands up to 20 eV, of 50 small closed-shell molecules with no metal (matched in order), G₀W₀ is off by a mean of 0.24 eV (1.6%) and at most 1.0 eV, which passes the limit of 3% that was set beforehand. On 58 measured first bands of closed shells, many with heavy atoms, G₀W₀ is off by a mean of 0.15 eV (1.3%) and at most 0.5 eV, which passes the limit of 3% that was set beforehand. Radicals' aren't checked.", "On 16 measured polarisabilities (of hydrides, halides, three metallocenes and OsO4), ωB97M-V is off by a mean of 0.31 Å³ (3.6%), which passes the limit of 6% that was set beforehand, as do its trends. It had no case like this one, so this counts as unchecked."], "vertical_ionisation_energy_eV": {"ωB97M-V": 7.03, "PBE0-D3(BJ)": 7.03, "r²SCAN-D4": 7.08, "B2GP-PLYP-D3(BJ)": 7.02, "CCSD(T)": 7.1}, "Hartree–Fock_orbitals_[binding_eV,kinetic_eV,electrons]": [[7.9, 18.5, 1, "moved to the ionisation energy"], [9.9, 29.1, 1], [10.3, 29.0, 1], [10.9, 27.0, 1], [11.3, 27.4, 1], [12.7, 33.8, 4], [13.9, 28.5, 2], [14.4, 27.0, 5], [14.8, 25.4, 5], [15.2, 23.7, 2], [15.5, 22.4, 1], [15.9, 22.3, 1], [16.2, 25.3, 4], [17.4, 22.3, 1], [18.0, 22.7, 1], [20.5, 31.4, 2], [25.1, 34.0, 6], [25.7, 29.9, 2], [29.3, 33.7, 2], [305.2, 435.9, 12]], "BEB_cross_section_Å²": {"8 eV": 0.21, "10 eV": 0.639, "12 eV": 1.34, "15 eV": 2.97, "20 eV": 7.57, "30 eV": 14.2, "50 eV": 19.4, "70 eV": 20.3, "100 eV": 19.5, "200 eV": 15.2, "500 eV": 8.72, "1000 eV": 5.25}, "its_peak": {"eV": 70, "Å²": 20.3}, "BEB_rate_coefficient_for_Maxwellian_electrons_m³_per_s": {"kT = 2 eV": {"value": 8.8e-16, "with_the_methods'_highest_and_lowest_ionisation_energies": [8.5e-16, 8.8e-16]}, "kT = 3 eV": {"value": 5.2e-15, "with_the_methods'_highest_and_lowest_ionisation_energies": [5.1e-15, 5.2e-15]}, "kT = 5 eV": {"value": 2.9e-14, "with_the_methods'_highest_and_lowest_ionisation_energies": [2.9e-14, 2.9e-14]}, "kT = 10 eV": {"value": 1.4e-13, "with_the_methods'_highest_and_lowest_ionisation_energies": [1.4e-13, 1.4e-13]}}, "on_G₀W₀'s_levels": {"G₀W₀_levels_[binding_eV,kinetic_eV,electrons,make-up]": [[7.3, 19.1, 1, "65% Ge 4p"], [9.3, 29.9, 1, "59% C 2p"], [9.6, 29.9, 1, "59% C 2p"], [10.4, 28.0, 1, "69% C 2p, 20% Ge 4p"], [10.6, 28.4, 1, "69% C 2p"], [11.8, 34.3, 4, "74% C 2p, 24% H 1s"], [13.1, 29.2, 2, "57% C 2p, 42% H 1s"], [13.6, 27.7, 5, "61% C 2p, 37% H 1s"], [13.9, 25.9, 5, "59% C 2p, 37% H 1s"], [14.4, 23.4, 3, "58% C 2p, 31% H 1s"], [14.9, 24.0, 2, "62% C 2p, 25% H 1s"], [15.0, 26.0, 3, "67% C 2p, 28% H 1s"], [16.2, 24.2, 2, "60% C 2p"], [18.3, 31.1, 2, "38% C 2p, 26% C 2s"], [22.1, 34.9, 6, "49% C 2s, 35% H 1s"], [22.5, 30.1, 2, "49% C 2s, 34% H 1s"], [25.2, 34.2, 2, "64% C 2s"], [279.3, 435.5, 12, "99% C 1s", "DFT's"]], "BEB_cross_section_Å²": {"8 eV": 0.124, "10 eV": 0.581, "12 eV": 1.45, "15 eV": 3.74, "20 eV": 9.12, "30 eV": 16.5, "50 eV": 21.9, "70 eV": 22.7, "100 eV": 21.6, "200 eV": 16.6, "500 eV": 9.51, "1000 eV": 5.7}, "its_peak": {"eV": 68, "Å²": 22.7}, "BEB_rate_coefficient_for_Maxwellian_electrons_m³_per_s": {"kT = 2 eV": 9e-16, "kT = 3 eV": 5.9e-15, "kT = 5 eV": 3.4e-14, "kT = 10 eV": 1.7e-13}, "agreement": "Its first level, at 7.34 eV, is 4% above ωB97M-V's vertical ionisation energy. Its peak is 12% above that on Hartree–Fock's levels, and its rate at kT = 3 eV is 13% above theirs."}, "in_ωB97M-V": {"dipole_moment_D": 0.5, "mean_polarisability_Å³": 16.7}, "atoms_in_ωB97X-D3(BJ)_Å": "Ge 0.000 0.000 0.000; C 1.751 0.532 0.722; H 1.828 1.632 0.742; H 1.867 0.161 1.751; H 2.576 0.135 0.113; C -1.398 0.754 1.160; H -1.287 1.850 1.215; H -2.404 0.524 0.780; H -1.310 0.349 2.179; C -0.135 2.224 -1.812; C -0.210 0.690 -1.859; C 0.920 0.140 -2.737; C -1.570 0.251 -2.414; H -0.242 2.645 -2.828; H -0.938 2.654 -1.191; H 0.829 2.575 -1.410; H 0.830 0.521 -3.770; H 0.897 -0.961 -2.782; H 1.912 0.440 -2.359; H -1.653 -0.847 -2.459; H -2.402 0.627 -1.797; H -1.714 0.641 -3.438", "run_times": ["ωB97X-D3(BJ) relaxations of a neutral species, with its vibrations, and its single points in four functionals and with spin–orbit coupling, and its ions at that structure, its Hartree–Fock orbitals and its dipole in small fields, in PySCF (22 atoms): 1,518 s on 8 vCPUs (AMD EPYC).", "ωB97X-D3(BJ) single points of a neutral and its cation, with the neutral's Hartree–Fock orbitals and G0W0 levels, in PySCF (22 atoms): 180 s on 8 vCPUs (Intel Xeon)."]}